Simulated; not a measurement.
{"formula": "Co3SnO8", "space_group": "P6_3mc", "property": "a calculation that gave no result", "of": {"calculation": "magnetocrystalline anisotropy", "settings": {"functional": "r2SCAN", "self-consistent": false}}, "method": {"name": "magnetocrystalline anisotropy, for the crystal as relaxed in r²SCAN+U (U = 2.3 eV on Co)", "program": "dft"}, "notes": ["The remaining notes are on the crystal's structure and ground state.", "In our tests on oxides, the gap in r²SCAN with a U missed measured ones by 0.5 eV on average, and was about as often too wide as too narrow.", "r²SCAN+U can choose the wrong magnetic order, or give one to a crystal that really has none."], "caution": "The crystal's structure or ground state is in some doubt; see the notes after the results.", "structure": {"cell": {"a": 5.61, "c": 9.236}, "sites": [["Co", "6c", 0.1675, 0.8325, 0], ["Sn", "2b", "1/3", "2/3", 0.2785], ["O", "2a", 0, 0, 0.105], ["O", "2b", "1/3", "2/3", 0.8937], ["O", "6c", 0.1571, 0.8429, 0.3959], ["O", "6c", 0.4838, 0.5162, 0.1129]], "relaxed_in": "r²SCAN+U (U = 2.3 eV on Co)", "starting_structure": "a calculated one from the Alexandria database"}, "ground_state": {"method": "r²SCAN+U", "program": "dft", "energy_above_hull_meV_per_atom": 187, "magnetic_order": "ferromagnetic", "kind_of_order_is_decided_in_this_method": false}, "notes_on_the_results": {"notes": ["The anisotropy is not settled, since the spins' response to spin–orbit coupling comes out unstable. An unstable response may be the method's fault, or the calculated collinear order may be no minimum.", "The remaining notes are on the crystal's structure and ground state.", "The magnetic order is undecided, since the lowest states are too close to rank with confidence."]}, "run_times": {"this_calculation": ["r²SCAN single point with force-theorem magnetic anisotropy, stopped by an error, 3 runs (24 atoms, 48 k-points, spin-polarised): 51 to 58 s each on 16 vCPUs, summing to 2.8 min."]}}